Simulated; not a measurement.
{"formula": "Cu2ZnIn2S5", "space_group": "Cm", "property": "point defect", "of": {"defect": "Cu on Zn's site"}, "method": {"name": "r²SCAN supercell at one k-point, searched from several starting structures in PBEsol, corrected for its size, and set against HSE06's band edges", "program": "VASP 6.6.1, with our DFT code for the band edges and the permittivity, and pydefect 0.10.1 for the correction"}, "notes": ["Charges from +1 to −3 were calculated, in a supercell of 50 atoms whose images lie 9.5 Å apart. There, at one mean-value k-point, away from Γ, VASP relaxed 17 defect structures with PBEsol, and then, with r²SCAN, the best at each charge that the defect held. A relaxation stops, often at its first step in the second functional, once it is predicted to gain under 4 meV more in the first or 8 meV in the second, and that gain is counted. One that runs out of steps may have up to 50 meV left. The size correction (after Kumagai and Oba) uses a static permittivity of 10.5 to 10.9 by axis, from our DFT code's perturbation theory with r²SCAN. That functional gives this crystal a direct gap of only 0.32 eV, so the permittivity is a rough one, from a coarse k-mesh that avoids the points of high symmetry.", "Where Cu has a partly filled d or f shell, its levels are less sure, since r²SCAN misplaces such a shell.", "The remaining notes are on the crystal's structure and ground state.", "r²SCAN puts Cu's and Ag's filled d levels too high, so such a compound's gap is typically 0.6 to 1.1 eV too narrow, and can close."], "caution": "Some of these results are doubtful; see the notes after them.", "structure": {"cell": {"a": 20.263, "b": 3.91, "c": 5.477, "beta": 105.68}, "sites": [["Cu", "2a", 0, 0, 0], ["Cu", "2a", 0.1998, 0, 0.2017], ["Zn", "2a", 0.4062, 0, 0.4154], ["In", "2a", 0.5965, 0, 0.6031], ["In", "2a", 0.8025, 0, 0.8183], ["S", "2a", 0.1005, 0, 0.3269], ["S", "2a", 0.3004, 0, 0.5311], ["S", "2a", 0.4963, 0, 0.7749], ["S", "2a", 0.7001, 0, 0.98], ["S", "2a", 0.9073, 0, 0.1755]], "relaxed_in": "r²SCAN", "starting_structure": "a calculated one from the Materials Project"}, "values": {"host_band_gap_eV": 1.16, "stable_charges": [0, -1], "transition_levels": [{"charges": "0/-1", "above_valence_band_eV": 0.58, "below_conduction_band_eV": 0.57}], "formation_energy_with_fermi_level_at_valence_band_top_eV": {"0": -0.04, "-1": 0.55}, "formation_energy_with_fermi_level_in_mid_gap_eV": -0.04, "growth_for_these_energies": {"favours_the_defect": "most", "chemical_potentials_from_elements_at_0_K_eV": {"Cu": -0.65, "Zn": -1.96}, "in_equilibrium_with": ["the phases into which the crystal would decompose, in its place", "solid ZnS from the Materials Project", "solid CuInS₂ from the Materials Project", "solid Cu₂InS₃ from Alexandria"]}, "opposite_growth": {"chemical_potentials_from_elements_at_0_K_eV": {"Cu": -0.08, "Zn": -0.89}, "in_equilibrium_with": ["the phases into which the crystal would decompose, in its place", "solid ZnS from the Materials Project", "solid CuInS₂ from the Materials Project", "solid InS from the Materials Project"], "adds_to_formation_energy_eV": 0.51}, "unpaired_electrons": {"0": 1, "-1": 0}}, "ground_state": {"method": "r²SCAN", "program": "our DFT code", "energy_above_hull_meV_per_atom": 12, "magnetic_order": "none"}, "notes_on_the_results": {"notes": ["Aligned by the mean electrostatic potential, HSE06's valence-band top lies 0.69 eV below r²SCAN's, and its conduction-band bottom 0.13 eV above r²SCAN's, whose gap is 0.33 eV with the supercell's settings. Unless it is said below, a deep level stays put while those edges move, so its depth changes by that edge's shift.", "At a charge of −1, it has 4 S at 2.26 to 2.32 Å, where Zn had 4 S at 2.29 to 2.39 Å. At a charge of 0, with one unpaired electron and 63% of the atoms' spin on four Cu and one S, it has 4 S at 2.28 to 2.34 Å, where Zn had 4 S at 2.29 to 2.39 Å.", "These energies put the crystal 12 meV per atom above its competing phases of other formulas, which is within the functional's error, so it is taken as level with them, which narrows the chemical potentials' range or fixes them.", "The following capture's numbers are only for information, and aren't settled, since its level may in truth be shallow. At a charge of −1 the defect can capture a hole from the valence-band top, which frees 0.58 eV. The atoms then move, by 1.1 amu^½ Å in mass-weighted distance, and give 0.08 eV to phonons, so the emission peaks at 0.50 eV. Of that relaxation, 0.06 eV is the correction for the cell's size, mostly for the ions' polarisation beyond it. The motion and its forces are only those within the cell. They relax too little within the cell for the phonons' energy to be told from noise, but by a classical estimate the band is 0.15 eV wide at half its height at 300 K. As it came, that energy is 25 meV, for a Huang–Rhys factor of 3.3, which is only for information. The two states' parabolas cross 0.78 eV up, which is the classical barrier to capture without light. Any error in HSE06's gap passes into these energies.", "These numbers aren't settled, and are only for information. With the Fermi level at the valence-band top, the formation energy came out at 0.49 eV at a charge of +1.", "With the Fermi level at the valence-band top, the formation energy is 4.52 eV at a charge of −3. By these runs that charge is never stable, and in a larger cell the defect may not keep it.", "With the Fermi level less than 0.61 eV below the conduction-band bottom its energy is below zero, so it would form until it had pushed the Fermi level back. When neutral it costs about nothing, so it mixes freely with the host.", "The depth of the level (0/−1) is nearly all the valence-band top's move to HSE06's and the size correction, so it may in truth be shallow. Only the nearest neighbours are listed, so longer bonds may be left out."], "on_the_method": {"known_error": "This sort of defect wasn't checked systematically, but donors' levels deeper than 0.1 eV were 0.4 eV from measured ones on average, and anion vacancies' 0.6 eV; formation energies were 0.5 eV off for Schottky and Frenkel pairs, nearly all in halides, and a like calculation of neutral oxygen vacancies was 0.8 eV off."}}, "run_times": {"this_property": ["Our DFT code, r²SCAN single point (10 atoms, 48 k-points): 11 s on 4 vCPUs (Intel Xeon 6975P-C).", "Our DFT code, HSE06 single point (10 atoms, 100 k-points): 2.9 min on 16 vCPUs (AMD EPYC).", "Our DFT code, r²SCAN single point with band energies (10 atoms, 100 k-points, bands at 4 k-points): 15 s on 4 vCPUs (AMD EPYC).", "Our DFT code, r²SCAN DFPT permittivity and Born charges with their ground state (10 atoms, 48 k-points): 2.2 min on 16 vCPUs (AMD EPYC).", "Our DFT code, r²SCAN DFPT Γ-point phonons with their ground state (10 atoms, 48 k-points): 14 min on 16 vCPUs (AMD EPYC).", "pydefect, finite-size charge corrections, 24 runs: 2 to 3 s each on 4 vCPUs, summing to 54 s.", "Its runs, timed or not, include those on the perfect crystal, and any on an element, but not those behind its hull of competing phases."]}}